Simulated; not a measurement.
{"series": "Ni(CH3CH(CH2)NC(CH3)NCH(CH3)CH3)*, on the clean faces of conductors", "what_changes": "the face", "about": "These values are gathered from the members' own records, and the series may have further members that aren't given here. A pair of members is compared in the methods that have both. The methods disagree on it if two put it in opposite orders, each by more than any stated margin, and it's otherwise too close to tell if one is within that margin. Signs are counted likewise. A percentage is null where the mean size is within the margin. Agreement between methods doesn't show that they're right.", "quantities": [{"quantity": "the energy of Ni(solid) + 8 CH4(g) + 2 NH3(g) → Ni(CH3CH(CH2)NC(CH3)NCH(CH3)CH3)* + 11 H2(g), in eV", "methods_and_checks": ["Plane-wave PAW DFT. rev-vdW-DF2 made the structures and vibrations, from starts that learned potentials proposed, and r²SCAN+rVV10, optB88-vdW and RPBE are single points on those structures. optB88-vdW is close kin to rev-vdW-DF2, so their agreement shows little, and RPBE has no dispersion, so it binds large fragments too weakly. A star marks what is adsorbed. Each fragment is alone in its cell on a clean face, where a film that grows is crowded and rough. Energies are electronic, with no zero-point energy unless they say so. Against 9 binding energies of H, O and small molecules on Ru, Rh and Ir, derived from measurements, the mean absolute error was 0.33 eV (29% of the mean size) in rev-vdW-DF2, 0.49 (43%) in r²SCAN+rVV10, 0.33 (29%) in optB88-vdW and 0.29 (25%) in RPBE. In rev-vdW-DF2, all of them were too strong. RPBE's error is mostly that of NH₃ and two alkanes, which it binds too weakly or not at all. In rev-vdW-DF2, 7 differences between them of over 0.2 eV (0.61 on average) were 25% off, and 100% had the right sign. So rev-vdW-DF2 missed our pass mark (0.2 eV and 25%, with differences under 50% off and 85% right in sign). Trends between faces are barely tested. No measured case had a halogen, a precursor or a large ligand, or was on Mo or a compound. In all 26 whole reactions that were checked against tabulated enthalpies (of metal halides, carbonyls and RuO₄), all four methods put the way from the gaseous precursor to the film too far uphill, by a mean 1.6 to 1.9 eV a molecule (47% to 57% of the mean size). Their spread doesn't show this error, and how it's shared among the steps is unknown."], "members": [{"member": "NiAl(110)", "rev-vdW-DF2": 6.88, "r²SCAN+rVV10": 7.77, "optB88-vdW": 6.65, "RPBE": 10.02}, {"member": "NiSi(010)", "rev-vdW-DF2": 3.99, "r²SCAN+rVV10": 4.51, "optB88-vdW": 3.91, "RPBE": 7.32}], "agreement": {"margin": 0.05, "all methods but RPBE": {"on_each_member's_sign": {"agree": 2, "disagree": 0}, "on_each_pair's_order": {"agree": 1, "disagree": 0}}, "all methods": {"on_each_member's_sign": {"agree": 2, "disagree": 0}, "on_each_pair's_order": {"agree": 1, "disagree": 0}}, "r²SCAN+rVV10 against rev-vdW-DF2": {"on_each_member's_sign": {"agree": 2, "disagree": 0}, "on_each_pair's_order": {"agree": 1, "disagree": 0}, "mean_difference": 0.705, "mean_absolute_difference_as_percent_of_the_mean_size": 13.0, "mean_absolute_difference_in_changes_between_members_as_percent_of_their_mean_size": 12.8}, "optB88-vdW against rev-vdW-DF2": {"on_each_member's_sign": {"agree": 2, "disagree": 0}, "on_each_pair's_order": {"agree": 1, "disagree": 0}, "mean_difference": -0.155, "mean_absolute_difference_as_percent_of_the_mean_size": 2.9, "mean_absolute_difference_in_changes_between_members_as_percent_of_their_mean_size": 5.2}, "RPBE against rev-vdW-DF2": {"on_each_member's_sign": {"agree": 2, "disagree": 0}, "on_each_pair's_order": {"agree": 1, "disagree": 0}, "mean_difference": 3.23, "mean_absolute_difference_as_percent_of_the_mean_size": 59.5, "mean_absolute_difference_in_changes_between_members_as_percent_of_their_mean_size": 6.6}}}]}